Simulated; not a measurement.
{"formula": "Sr2Au7Ga2", "space_group": "C2/m", "property": "Bader charges", "method": {"name": "r²SCAN, with Bader's analysis of the density", "program": "our DFT code", "known_error": "In our tests on over 100 crystals, our DFT code's and VASP's mean charges of an element differed by 0.01 e in the median, and by about 0.3 e at most, in perchlorates, where our DFT code's match a calculation with all the electrons."}, "notes": ["A Bader charge is not an oxidation state: in a salt it's usually smaller, and in an alloy it also counts how the atoms share the space.", "Our own script averages the atoms' charges, and gives any maximum of the density on a bond between two like atoms of a non-metal or metalloid to those atoms.", "Electrons between the atoms, as in an electride, count as an atom's unless the density has a maximum there.", "The values leave out spin–orbit coupling."], "structure": {"cell": {"a": 10.762, "b": 8.942, "c": 5.545, "beta": 115.44}, "sites": [["Sr", "4g", 0, 0.2504, 0], ["Au", "2c", 0, 0, 0.5], ["Au", "4i", 0.2603, 0, 0.0021], ["Au", "8j", 0.1628, 0.2578, 0.6416], ["Ga", "4i", 0.2627, 0, 0.51]], "relaxed_in": "r²SCAN", "starting_structure": "a calculated one from the Alexandria database"}, "values": {"mean_charges_e": {"Sr": 1.46, "Au": -0.56, "Ga": 0.51}, "mean_basin_volumes_Å3": {"Sr": 18.8, "Au": 24.3, "Ga": 16.8}}, "ground_state": {"method": "r²SCAN", "program": "our DFT code", "energy_above_hull_meV_per_atom": 79, "magnetic_order": "none"}, "run_times": {"this_property": ["Our DFT code, r²SCAN single point with Bader charges (11 atoms, 384 k-points): 14 s on 16 vCPUs (AMD EPYC)."]}}